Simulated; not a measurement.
{"formula": "K2AuP", "space_group": "Cmcm", "property": "orbital make-up of the electronic states", "method": {"name": "r²SCAN+rVV10, with Löwdin's projections of the states", "program": "our DFT code", "known_error": "In our tests on 61 crystals, our DFT code and VASP agreed within 0.05 eV on a centre and 1 point on a share nine times in ten, but another choice of orbitals often changes a share by 10 to 60% of itself, and typically moves a centre by 0.1 eV, or by 0.3 for an early metal's d and 0.7 for a metal's p."}, "notes": ["Our DFT code projects the states on free atoms' orbitals, made orthogonal by Löwdin's method, and our own script averages over energy, so counts and shares are approximate.", "A shell's centre is the mean energy of the middle 80% of its filled states, over all its element's atoms, and its marks are the means around their 10% and 90% points. Its count includes its share of the bonds, so a formally empty shell has one too.", "Energies are from the valence-band top, and states are counted down to −12 eV, or −17 for K 3p and P 3p. A shell may have gaps between its marks, so its centre is a mean and needn't be a level. Weight in a distant band can pull a mark far out, and the centre too.", "The shares of the highest filled and the lowest empty state are means over any states that are degenerate with them. Those within 0.3 eV can differ, since a flatter band nearby can outweigh that state.", "These states are calculated without spin–orbit coupling, which would split Au 5d.", "The remaining notes are on the crystal's structure and ground state.", "The gap in r²SCAN+rVV10 is typically 20 to 30% too narrow, by our tests."], "caution": "Some of these results are doubtful; see the notes after them.", "values": {"filled_shells": {"K 3p": {"electrons_per_atom": 6.0, "centre_eV": -14.8, "lower_mark_eV": -15.0, "upper_mark_eV": -14.6}, "Au 5d": {"electrons_per_atom": 9.7, "centre_eV": -4.06, "lower_mark_eV": -5.1, "upper_mark_eV": -2.8}, "P 3p": {"electrons_per_atom": 4.5, "centre_eV": -1.78, "lower_mark_eV": -4.9, "upper_mark_eV": -0.3}}, "shares_within_0.3_eV_of_the_valence_band_top_percent": {"P 3p": 73, "Au 5d": 14, "the rest": 13}, "shares_within_0.3_eV_of_the_conduction_band_bottom_percent": {"P 3p": 7, "Au 5d": 1, "the rest": 92}, "shares_of_the_highest_filled_state_percent": {"P 3p": 74, "Au 5d": 15, "the rest": 11}, "shares_of_the_lowest_empty_state_percent": {"P 3p": 4, "the rest": 96}}, "structure": {"cell": {"a": 9.68, "b": 7.396, "c": 6.086}, "sites": [["K", "8g", 0.1716, 0.3541, 0.25], ["Au", "4a", 0, 0, 0], ["P", "4c", 0, 0.7485, 0.25]], "relaxed_in": "r²SCAN+rVV10", "starting_structure": "a measured one from the Crystallography Open Database"}, "ground_state": {"method": "r²SCAN+rVV10", "program": "our DFT code", "energy_above_hull_meV_per_atom": 0, "magnetic_order": "none"}, "notes_on_the_results": {"notes": ["The highest energy at which K 3p holds most of the states is −14.52 eV, and the next band begins 3.75 eV above that.", "The rest of the states lies in shells that aren't named, such as most elements' outer s, or in no orbital, as between the atoms. At the conduction-band bottom it is so large that the named shells are a poor description. Most metals' empty p shells aren't projected on, so their neighbours' counts and shares take in part of that weight."]}, "run_times": {"this_property": ["Our DFT code, r²SCAN+rVV10 single point with density of states (8 atoms, 100 k-points, 900-point k-mesh for the density of states): 12 s on 16 vCPUs (AMD EPYC)."]}}